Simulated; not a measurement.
{"formula": "Tc", "space_group": "P6_3/mmc", "property": "relaxed structure and ground state", "method": {"name": "vdW-DF3-opt2", "program": "VASP 6.6.1", "in_general": "The crystal is relaxed with density functional theory in VASP, a plane-wave PAW code, using vdW-DF3-opt2, a nonlocal van der Waals functional, with spin. DFT starts from a learned potential's guess (PET-MAD or PET-OMat) where that lies near the starting structure, and from the starting structure too where the guess goes far. A few collinear magnetic orders are tried wherever a moment survives, and the relaxation keeps the starting symmetry unless such an order lowers it. All this is at 0 K, for perfectly ordered crystals, without zero-point energy, spin–orbit coupling or a Hubbard U. VASP gives the energies, forces and stresses, and our own optimiser moves the atoms and the cell, with the stress corrected for the finite cutoff."}, "notes": ["Technetium has no stable isotope, so this crystal is radioactive."], "structure": {"cell": {"a": 2.739, "c": 4.38}, "sites": [["Tc", "2c", "1/3", "2/3", 0.25]], "relaxed_in": "vdW-DF3-opt2", "starting_structure": "a measured one from the Crystallography Open Database", "before_relaxation": {"space_group": "P6_3/mmc", "cell": {"a": 2.74, "c": 4.398}, "sites": [["Tc", "2c", "1/3", "2/3", 0.25]]}}, "values": {"volume_Å3_per_atom": 14.22, "density_g_per_cm3": 11.43, "formation_energy_eV_per_atom": 0.0, "band_gap_eV": 0.0, "magnetic_order": "none"}, "measured": ["Measured at an unlisted temperature: a = 2.740 Å and c = 4.398 Å (Trzebiatowski and Rudzinski, Journal of the Less-Common Metals 6, 244, 1964; COD 1541062). The relaxed volume is 0.5% smaller."], "notes_on_the_results": {"notes": ["Relaxed Tc: space group P6_3/mmc, 2 atoms in the primitive cell, 14.22 Å³ per atom, 11.43 g/cm³", "Neighbours: Tc has 12 Tc (6 at 2.70 and 6 at 2.74 Å) [anticuboctahedron].", "Formation energy: 0.000 eV per atom, from hcp Tc (space group P6_3/mmc).", "Magnetism: no moments. No lower state came from starting with parallel or opposed spins.", "Band gap (vdW-DF3-opt2): none, so it is a metal. The density of states at the Fermi level, averaged over about 0.1 eV, is 0.95 per eV per atom."]}, "run_times": {"this_calculation": ["VASP, vdW-DF3-opt2 single point, 6 runs (light settings): from 17 s (2 atoms, 245 k-points, spin-polarised) to 2.2 min (4 atoms, 882 k-points, spin-polarised) on 16 vCPUs, summing to 4.6 min.", "The learned potential PET-OMat, finite-difference Hessian to precondition DFT's relaxation, 2 runs (2 atoms): 7 to 8 s each on 4 vCPUs (AMD EPYC).", "VASP, vdW-DF3-opt2 relaxation, 2 runs (2 atoms, 4 steps): 61 s (4,332 k-points) and 2.8 min (2,025 k-points) on 16 vCPUs (AMD EPYC).", "VASP, vdW-DF3-opt2 single point with band energies (2 atoms, 1,764 k-points, bands at 300 k-points): 27 s on 16 vCPUs (AMD EPYC).", "Together these used 2.4 vCPU-hours."]}}